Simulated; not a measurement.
{"formula": "MgCoSb", "space_group": "P4/nmm", "property": "magnetic ground state among collinear orders", "method": {"name": "r²SCAN", "program": "dft", "known_error": "On metals of V to Ni other than oxides and halides in our tests, it told rightly whether a magnet has a net moment or is an antiferromagnet in 82 of 96, made strong magnets' net moments 14% too large on average, and gave moments to 13 of 22 that have no magnetic order. Its competing phases and elements may have used any of our builds. Put on one zero, their energies agreed within 0.13 meV per atom in nine of ten, but about one magnetic run in fifty ended in another state."}, "notes": ["The moments are spins alone, and a site's is that within a sphere whose radius is about 0.4 of its atom's shortest bond.", "The values with spin–orbit coupling rest on a further run, with no atom moved and the spins started along c. All the others leave it out.", "r²SCAN puts the magnetic metals Cr, Fe and Co too low in energy beside many of their compounds, so one that has been made can seem unstable, most of all where that element is among its competing phases.", "Plain r²SCAN's moments in the antiferromagnetic metals that we tested were about right where the measured ones are large, but 1 to 2 μB too high where those are about 2 μB or less. Plain r²SCAN also gives moments, small or large, to many metals that have no magnetic order."], "caution": "Some of these results are doubtful; see the notes after them.", "values": {"magnetic_order": "antiferromagnetic", "kind_of_order_is_decided_in_this_method": true, "net_moment_μB_per_formula_unit": 0.0, "site_moments_μB": {"Co": [1.04, -1.04]}, "with_spin_orbit": {"sizes_of_spin_moments_μB": {"Co": 1.01}}, "without_it_on_the_same_k_points": {"sizes_of_spin_moments_μB": {"Co": 1.01}}, "list_of_orders": [{"order": "the ground state's order (spins opposed in none of the Co–Co pairs at 2.98 Å, none at 4.22 Å and all at 6.13 Å)", "energy_meV_per_magnetic_atom": -9.0}, {"order": "spins opposed in none of the Co–Co pairs at 2.98 Å, none at 4.22 Å and half at 6.13 Å", "energy_meV_per_magnetic_atom": -4.9}, {"order": "parallel spins", "energy_meV_per_magnetic_atom": 0}, {"order": "spins opposed in half of the Co–Co pairs at 2.98 Å, all at 4.22 Å and all at 6.13 Å", "energy_meV_per_magnetic_atom": 27}, {"order": "spins opposed in all of the Co–Co pairs at 2.98 Å, none at 4.22 Å and all at 6.13 Å", "energy_meV_per_magnetic_atom": 109}]}, "structure": {"origin_choice": 2, "cell": {"a": 4.219, "c": 6.126}, "sites": [["Mg", "2c", 0.25, 0.25, 0.2795], ["Co", "2a", 0.75, 0.25, 0], ["Sb", "2c", 0.25, 0.25, 0.7568]], "relaxed_in": "r²SCAN", "starting_structure": "a calculated one from the Alexandria database"}, "ground_state": {"method": "r²SCAN", "program": "dft", "energy_above_hull_meV_per_atom": 97}, "notes_on_the_results": {"notes": ["By their coarse meshes of k-points, the list's energies can be several meV off.", "Spins are parallel out to 5.97 Å, and opposed in all of the Co–Co pairs at 6.13 Å and in none at 6.67 Å. The spins form alternating (001) layers, 6.1 Å apart.", "This is the lowest state found from ten collinear starts. The list's distances and energies, per Co, are from rougher runs with fewer k-points, on the structure relaxed from parallel spins. With the full k-points, and relaxed only where that promised a gain, this state lies 9.3 meV per Co below parallel spins. Relaxing this order promised next to no gain, so its structure is the one to which the parallel start relaxed. The list leaves out further states, from +27 up."]}}